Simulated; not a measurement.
{"formula": "CsRbCu2S2", "space_group": "P2_1/m", "property": "refractive index and optical absorption", "method": {"name": "r²SCAN+rVV10 by independent particles, moved to HSE06's gap, without excitons, local fields, phonons or spin–orbit coupling", "program": "dft", "known_error": "In our tests on 54 crystals with direct gaps over 1.2 eV, it missed the refractive index measured below the gap by 3% on average, while Abbe numbers were about a quarter too high, and absorption near the edge was often only half the measured."}, "notes": ["The onsets share the error of HSE06's gap. In our tests on 80 compounds of Cu or Ag, HSE06 missed the measured gap by 0.35 eV on average, and was usually too narrow.", "The remaining notes are on the crystal's structure and ground state.", "r²SCAN+rVV10 puts Cu's and Ag's filled d levels too high, so such a compound's gap is typically 0.6 to 1.1 eV too narrow, and can close."], "structure": {"cell": {"a": 7.722, "b": 4.983, "c": 10.162, "beta": 108.86}, "sites": [["Cs", "2e", 0.2076, 0.25, 0.428], ["Rb", "2e", 0.1976, 0.25, 0.925], ["Cu", "4f", 0.496, 0.5001, 0.2364], ["S", "2e", 0.7347, 0.25, 0.2972], ["S", "2e", 0.7429, 0.25, 0.8208]], "relaxed_in": "r²SCAN+rVV10", "starting_structure": "a guess, made by putting other elements into another crystal's structure, and relaxing or resizing it with learned potentials"}, "values": {"refractive_index_at_long_wavelengths": 2.01, "electronic_permittivity": 4.06, "refractive_index_at_589_nm": 2.17, "refractive_index_at_589_nm_by_polarisation": {"along c": 1.86, "perpendicular to the bc plane": 2.09, "along b": 2.51}, "birefringence_at_long_wavelengths": 0.401, "birefringence_at_589_nm": 0.653, "abbe_number": null, "onset_of_direct_absorption_at_1_per_μm_eV": 2.65, "onset_above_band_gap_eV": 0.0, "onset_of_direct_absorption_at_10_per_μm_eV": 2.87, "direct_absorption_at_589_nm_per_μm": 0, "efficiency_of_an_ideal_solar_cell_0.5_μm_thick_by_direct_absorption_percent": 9.6}, "ground_state": {"method": "r²SCAN+rVV10", "program": "dft", "energy_above_hull_meV_per_atom": 1, "magnetic_order": "none"}, "notes_on_the_results": {"notes": ["Every transition is moved up by 0.93 eV, which makes the least direct gap 2.65 eV, as in HSE06. That is also its band gap.", "The transition across r²SCAN+rVV10's least direct gap, at Γ, is allowed: its Kane energy 2|p|²/m is 2.90 eV, as a mean over polarisations.", "Some polarisation reaches 1 per μm at 2.65 eV, and at 3.94 eV all of them do, a spread of 1.29 eV. The first polarisation lies along b and the last at 45° from a, 90° apart.", "Up to 10 eV, the mean ε₂, smoothed by 0.1 eV, has peaks of 3.2 at 3.3 eV, 2.0 at 4.3 eV, 6.2 at 5.5 eV and 3.7 at 7.4 eV.", "The mean index rises by 0.2311 from 656 to 486 nm, for an Abbe number of 5.1, which doesn't count, since the crystal absorbs at or near those wavelengths.", "Sunlight (AM1.5G) offers 4.5 mA/cm² above the band gap of 2.65 eV, of which a film 500 nm thick on a mirror, with no reflection at its front, absorbs 4.4. With only the radiative loss of a perfect absorber with that gap, a film's efficiency would be 9.6%."]}, "run_times": {"this_property": ["HSE06 single point with band energies (12 atoms, 45 k-points, bands at 5 k-points): 60 s on 16 vCPUs (Intel Xeon).", "r²SCAN+rVV10 single point with independent-particle optics (12 atoms, 50 k-points, 133 bands, k·p interpolation between the k-points): 1.8 min on 4 vCPUs (Intel Xeon).", "r²SCAN+rVV10 single point with independent-particle optics (12 atoms, 50 k-points, 1 k-point for the optics, 24 empty bands): 65 s on 4 vCPUs (Intel Xeon).", "Together these used 27 vCPU-minutes."]}}